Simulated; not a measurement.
{"title": "The residual resistivity of amorphous Ru30Ta45N25", "composition, at.%": {"Ru": 30.0, "Ta": 45.0, "N": 25.0}, "series": ["The residual resistivity of amorphous Ru–Ta–N with Ru:Ta about 2:3", "The residual resistivity of amorphous Ru–Ta–N with about 25 at.% N"], "method": "The Kubo–Greenwood formula, summed by our own script on the levels and velocities of plane-wave PAW DFT in VASP 6.6.1, in r²SCAN, PBEsol and LDA, all on structures that PBEsol relaxed at 520 eV on 2×2×2 k-points. Each method has one self-consistent run on each cell, on 8 other inequivalent k-points, at 400 eV, with a Gaussian smearing of 0.1 eV and the PBE PAW datasets N, Ru and Ta. The runs have no spin, and no moments were tried. A periodic cell conducts perfectly by itself, so each one's conductivity, as a mean over directions, was summed with an added scattering rate η of 0.1 to 0.5 eV (a Lorentzian's half width), and fitted to 1/(ρ + aη) + cη. The result is the cells' mean ρ, and the extrapolation is our own. The atoms are at rest, so it leaves out phonons, as well as grain boundaries, surfaces, spin–orbit coupling and localisation beyond the cell.", "structures found by": "Three glasses of 140 atoms in a cube were quenched on the learned potential PET-MAD-XS, which has no spin, with every mass set to 40 u. Each random packing was held at 4200 K for 4 ps, cooled to 1260 K at a fixed volume, in 20 ps, and then further at zero pressure. The learned potential PET-MAD relaxed its atoms, and PBEsol then relaxed those and its volume. That is a far faster quench than any real one, and a deposited film may be less dense, differently ordered, partly crystalline or of several phases.", "our tests": "We haven't tested the size of the glass's cell, or the speed of its quench.", "lab check": "This method missed its lab check on glasses. r²SCAN (or PBEsol, for one with moments) was off by a factor of 1.5 on average, where our limit for passing is 1.35, against the measured resistivities of 14 amorphous alloys of transition metals with Si, Al or N. It was too low for 12 of them, and sevenfold too low for the richest in Si. It also put two of Ti with Si in the wrong order, among three pairs that differ only in composition. All were of two elements, only one had N, and none had Cu, Ru, Rh, Ir, B, C, O or two transition metals.", "results": {"r²SCAN": {"the residual resistivity, in µΩ·cm": 202, "the same from each cell alone, µΩ·cm": [196, 200, 210], "the same from η of 0.2 to 0.6 eV, µΩ·cm": 200, "states at the Fermi level, per eV and atom": 0.52}, "PBEsol": {"the residual resistivity, in µΩ·cm": 189, "the same from each cell alone, µΩ·cm": [183, 189, 195], "the same from η of 0.2 to 0.6 eV, µΩ·cm": 187, "states at the Fermi level, per eV and atom": 0.56}, "LDA": {"the residual resistivity, in µΩ·cm": 186, "the same from each cell alone, µΩ·cm": [180, 186, 192], "the same from η of 0.2 to 0.6 eV, µΩ·cm": 184, "states at the Fermi level, per eV and atom": 0.57}}, "the methods' range, as % of their mean": 8, "each element's rough share of the states at the Fermi level within the atoms' spheres, in r²SCAN, %": {"Ru": 47, "Ta": 49, "N": 4}, "the relaxed cells, in PBEsol": {"density, g/cm³": 13.8, "shortest and typical distance from an atom of the first element to the nearest of the second, Å": {"N–N": [2.43, 2.71], "N–Ru": [1.95, 2.65], "N–Ta": [1.96, 2.06], "Ru–Ru": [2.45, 2.63], "Ru–Ta": [2.38, 2.54], "Ta–Ta": [2.63, 2.9]}}, "the first cell": {"vectors, Å": [[12.472, 0.0, 0.0], [0.0, 12.472, 0.0], [0.0, 0.0, 12.472]], "atoms, Å": [["N", 2.33, 3.39, 7.15], ["N", 7.46, 4.66, 11.44], ["N", 3.4, 9.06, 5.86], ["N", 9.96, 6.48, 1.1], ["N", 0.14, 11.23, 4.53], ["N", 3.92, 0.38, 9.1], ["N", 1.65, 11.0, 6.97], ["N", 3.25, 10.33, 9.47], ["N", 10.64, 5.41, 8.0], ["N", 11.42, 1.68, 6.44], ["N", 12.27, 8.27, 5.33], ["N", 9.04, 0.31, 7.51], ["N", 0.4, 11.2, 9.68], ["N", 10.31, 0.18, 9.74], ["N", 7.08, 3.67, 6.76], ["N", 9.3, 2.69, 12.07], ["N", 10.81, 6.74, 3.54], ["N", 3.87, 4.58, 0.57], ["N", 3.05, 7.95, 11.1], ["N", 10.91, 10.79, 7.33], ["N", 9.7, 10.4, 4.41], ["N", 10.65, 9.16, 10.73], ["N", 0.17, 6.76, 10.75], ["N", 1.46, 6.11, 6.01], ["N", 3.47, 7.29, 8.09], ["N", 7.11, 10.27, 9.21], ["N", 10.6, 5.0, 11.34], ["N", 3.58, 8.05, 1.92], ["N", 0.84, 8.32, 7.88], ["N", 6.49, 0.23, 8.24], ["N", 9.37, 3.04, 9.17], ["N", 8.74, 7.24, 10.86], ["N", 7.17, 10.42, 6.16], ["N", 12.42, 3.79, 0.7], ["N", 7.67, 0.97, 10.65], ["Ru", 7.59, 10.33, 0.49], ["Ru", 10.76, 1.45, 2.67], ["Ru", 2.64, 0.29, 5.95], ["Ru", 11.95, 3.47, 3.92], ["Ru", 9.94, 8.83, 7.5], ["Ru", 5.05, 3.93, 3.78], ["Ru", 6.07, 10.16, 11.01], ["Ru", 9.2, 12.05, 1.44], ["Ru", 4.79, 1.33, 4.37], ["Ru", 2.09, 4.47, 10.39], ["Ru", 5.87, 1.96, 1.97], ["Ru", 6.82, 0.42, 12.43], ["Ru", 6.41, 6.58, 1.09], ["Ru", 3.41, 5.87, 4.78], ["Ru", 0.37, 9.97, 0.89], ["Ru", 1.37, 4.99, 7.98], ["Ru", 9.17, 0.0, 4.16], ["Ru", 6.72, 12.22, 5.21], ["Ru", 9.49, 3.74, 3.0], ["Ru", 9.85, 2.46, 5.32], ["Ru", 11.89, 8.22, 9.38], ["Ru", 1.97, 12.18, 0.23], ["Ru", 8.45, 6.89, 5.96], ["Ru", 5.88, 3.35, 8.29], ["Ru", 7.03, 4.38, 2.4], ["Ru", 6.07, 6.54, 3.97], ["Ru", 7.5, 2.01, 3.99], ["Ru", 4.32, 1.25, 0.08], ["Ru", 5.5, 5.08, 6.26], ["Ru", 11.48, 3.91, 6.86], ["Ru", 11.76, 0.01, 0.66], ["Ru", 8.83, 9.58, 2.65], ["Ru", 1.76, 4.64, 2.99], ["Ru", 1.54, 7.25, 2.13], ["Ru", 1.11, 11.89, 2.69], ["Ru", 4.53, 3.4, 10.69], ["Ru", 4.85, 10.74, 3.64], ["Ru", 0.61, 9.25, 3.66], ["Ru", 1.99, 2.01, 4.03], ["Ru", 5.0, 11.09, 0.86], ["Ru", 6.76, 6.39, 8.25], ["Ru", 0.45, 2.53, 9.58], ["Ta", 3.97, 6.02, 11.52], ["Ta", 4.85, 7.48, 6.59], ["Ta", 2.23, 2.04, 11.54], ["Ta", 8.35, 7.89, 0.44], ["Ta", 3.24, 2.41, 8.75], ["Ta", 9.1, 11.1, 6.3], ["Ta", 10.75, 7.06, 11.57], ["Ta", 6.82, 12.07, 2.67], ["Ta", 4.86, 0.69, 7.06], ["Ta", 1.61, 10.11, 10.88], ["Ta", 11.85, 5.17, 9.65], ["Ta", 5.9, 4.02, 0.2], ["Ta", 1.82, 7.16, 9.42], ["Ta", 8.18, 12.04, 9.25], ["Ta", 2.0, 12.18, 8.65], ["Ta", 3.84, 11.68, 11.03], ["Ta", 7.59, 1.58, 6.73], ["Ta", 9.03, 4.76, 0.32], ["Ta", 4.61, 8.23, 9.67], ["Ta", 8.7, 6.61, 2.95], ["Ta", 1.35, 4.17, 5.47], ["Ta", 3.48, 3.07, 1.93], ["Ta", 12.23, 0.4, 10.7], ["Ta", 10.41, 10.15, 0.06], ["Ta", 11.22, 8.05, 1.85], ["Ta", 12.18, 0.77, 4.7], ["Ta", 11.13, 10.94, 2.98], ["Ta", 10.28, 8.43, 4.79], ["Ta", 5.19, 10.98, 8.72], ["Ta", 6.22, 8.93, 2.23], ["Ta", 10.85, 10.67, 9.33], ["Ta", 2.77, 9.92, 1.83], ["Ta", 9.29, 6.81, 8.84], ["Ta", 3.87, 8.29, 4.02], ["Ta", 0.35, 6.6, 4.27], ["Ta", 11.58, 5.15, 2.0], ["Ta", 9.52, 0.66, 11.64], ["Ta", 2.73, 9.32, 7.78], ["Ta", 5.07, 10.38, 6.16], ["Ta", 6.76, 6.41, 10.77], ["Ta", 4.68, 8.54, 12.47], ["Ta", 1.29, 7.61, 12.23], ["Ta", 2.28, 10.66, 4.87], ["Ta", 10.31, 5.26, 5.0], ["Ta", 8.52, 9.31, 10.36], ["Ta", 8.85, 4.22, 7.62], ["Ta", 3.48, 0.22, 2.52], ["Ta", 7.83, 3.01, 10.4], ["Ta", 4.08, 6.05, 2.13], ["Ta", 3.96, 3.11, 6.0], ["Ta", 7.27, 8.87, 7.7], ["Ta", 11.31, 3.09, 11.71], ["Ta", 5.68, 1.16, 10.05], ["Ta", 4.26, 5.4, 8.7], ["Ta", 12.47, 9.74, 6.66], ["Ta", 1.74, 4.72, 0.37], ["Ta", 0.91, 1.9, 7.1], ["Ta", 0.62, 2.15, 1.83], ["Ta", 7.12, 8.75, 4.76], ["Ta", 8.36, 2.1, 1.42], ["Ta", 7.63, 4.37, 4.92], ["Ta", 10.44, 1.67, 8.24], ["Ta", 12.09, 6.78, 7.07]]}, "run_times": ["melting and quenching, on the learned potential PET-MAD-XS, 3 runs (140 atoms): 1,160 to 1,866 s each on 4 vCPUs (AMD EPYC).", "relaxations with the learned potential PET-MAD, and not DFT, 3 runs (140 atoms): 43 to 54 s each on 4 vCPUs (AMD EPYC).", "PBEsol relaxation, in VASP, 10 runs (140 atoms): 1,148 to 3,518 s each on 32 vCPUs (AMD EPYC).", "r²SCAN single point with optical matrix elements, in VASP, 3 runs (140 atoms): 1,026 to 2,745 s each on 32 vCPUs (AMD EPYC, Intel Xeon).", "PBEsol single point with optical matrix elements, in VASP, 3 runs (140 atoms): 588 to 1,116 s each on 32 vCPUs (AMD EPYC, Intel Xeon).", "LDA single point with optical matrix elements, in VASP, 3 runs (140 atoms): 853 to 1,563 s each on 32 vCPUs (AMD EPYC, Intel Xeon)."]}